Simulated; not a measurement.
{"formula": "Hg2ReF6", "space_group": "Cmmm", "property": "relaxed structure and formation energy", "method": {"name": "r²SCAN+rVV10", "program": "our DFT code", "known_error": "On crystals of molecules or chains in our tests, it missed measured formation enthalpies by 0.07 eV per atom and volumes by 3% on average; but in 131 F-rich crystals, r²SCAN+rVV10, mostly without a U, made every volume smaller than the measured one, by 6% on average. Its competing phases and elements may have used any of our builds. Put on one zero, their energies agreed within 0.13 meV per atom in nine of ten, but about one magnetic run in fifty ended in another state."}, "notes": ["A learned potential took the relaxation's first steps, and DFT finished it. No distortion of lower symmetry was looked for, except any that an order of spins or orbitals brings, so the crystal may be unstable against one.", "The values with spin–orbit coupling rest on a further run, with no atom moved and the spins started along c. All the others leave it out. In our tests on six compounds, our DFT code and VASP differed by 0.01 eV per atom on average in the coupling's effect on the formation energy.", "The hull is built from a list of measured and predicted phases of these elements, in the same method. Most of those were relaxed by a learned potential and then loosely by DFT, which in a few left the potential's cell as it was.", "In our tests the cohesive energies of 22 transition metals missed by 0.4 eV per atom on average, and a compound carries its elements' errors in proportion.", "A label such as F1 counts that element's sites, in the structure's order.", "The formation energy is relative to solid Hg, hcp Re and F₂ molecules.", "Without a U, r²SCAN+rVV10 can turn an insulating oxide or halide with moments into a metal.", "The magnetic orders were compared without spin–orbit coupling, which is strong on Re, and can change which is lowest.", "r²SCAN+rVV10 can give a metal moments that are too large, or that the real one lacks, and can choose the wrong order."], "caution": "Some of these results are doubtful; see the notes after them.", "structure": {"cell": {"a": 5.326, "b": 9.367, "c": 5.797}, "sites": [["Hg", "4i", 0, 0.2211, 0], ["Re", "2c", 0.5, 0, 0.5], ["F", "4j", 0, 0.2987, 0.5], ["F", "8o", 0.2489, 0, 0.2681]], "relaxed_in": "r²SCAN+rVV10", "before_relaxation": {"source": "a guess, made by putting other elements into another crystal's structure, and relaxing or resizing it with learned potentials", "space_group": "Cmmm", "cell": {"a": 5.404, "b": 10.536, "c": 5.92}, "sites": [["Hg", "4i", 0, 0.2325, 0], ["Re", "2c", 0.5, 0, 0.5], ["F", "4j", 0, 0.3211, 0.5], ["F", "8o", 0.2574, 0, 0.2731]]}}, "values": {"formation_energy_eV_per_atom": -1.903, "energy_above_hull_meV_per_atom": 8, "cohesive_energy_eV_per_atom": 3.55, "band_gap_eV": 0.0, "states_at_fermi_level_per_eV_per_atom": 0.15, "unenhanced_sommerfeld_coefficient_mJ_per_K2_per_mol_of_atoms": 0.34, "density_g_per_cm3": 8.05, "volume_Å3_per_atom": 16.07, "magnetic_order": "antiferromagnetic", "kind_of_order_is_decided_in_this_method": false, "net_moment_μB_per_formula_unit": 0.0, "formation_energy_with_spin_orbit_eV_per_atom": -1.892, "band_gap_with_spin_orbit_eV": 0.0, "states_at_fermi_level_with_spin_orbit_per_eV_per_atom": 0.15, "dimensions_of_bonding": 1, "is_polar": false, "nearest_neighbours_Å": {"Re–F": 1.89, "Hg–Hg": 2.72}, "neighbours": {"Hg": "2 Hg at 2.72 Å (157° apart)", "Re": "6 F (2 at 1.89 and 4 at 1.90 Å) [ReF₆ octahedron]", "F1": "1 Re at 1.89 Å", "F2": "1 Re at 1.90 Å"}, "shortest_distances_of_other_pairs_Å": {"Hg–Re": 3.9}, "lowest_mixture_of_other_formulas": [{"formula": "ReF4", "space_group": "P-1", "share_of_atoms": 0.556, "formation_energy_eV_per_atom": -2.28, "structure_is_from": "our own calculations"}, {"formula": "HgF", "space_group": "I4/mmm", "share_of_atoms": 0.444, "formation_energy_eV_per_atom": -1.377, "structure_is_from": "the Materials Project"}], "energy_above_that_mixture_meV_per_atom": -24}, "notes_on_the_results": {"notes": ["The states at the Fermi level are averaged over about 0.1 eV. Its bands overlap so little that this average may be what gives it most of them, so they and the Sommerfeld coefficient are only rough.", "The strongest bonds, judged by their lengths, form chains and separate ReF₆ groups, and the shortest contact between those is F–F at 2.65 Å. That joins two of one kind of part, and not parts of different kinds.", "The crystal lies 8 meV per atom above another structure of this formula, one from our own calculations in space group C2/m. That structure has a formation energy of −1.911 eV per atom and 16.1 Å³ per atom, and is listed with 9 atoms in its primitive cell. On its own mesh of k-points, that structure's gap is zero in r²SCAN+rVV10 (a full calculation may find another magnetic order, and a gap that differs by about 1 eV).", "The magnetic order is undecided, since the lowest states are too close to rank with confidence.", "In its magnetic order, a distortion strains the crystal by up to 0.9% and shifts atoms by up to 0.01 Å, which is averaged out in the structure that is given.", "It has no gap, as the valence and conduction bands overlap, by at least 0.05 eV.", "With spin–orbit coupling it has no gap, as the valence and conduction bands touch. Without it there is none, as they overlap by at least 0.05 eV."]}, "run_times": {"relaxation_and_ground_state": ["The learned potential PET-MAD, first guess at the structure, which DFT may not use (9 atoms): 9 s on 4 vCPUs (Intel Xeon).", "Our DFT code, r²SCAN+rVV10 single point, 9 runs (9 atoms): from 8 s (144 k-points, light settings) to 33 s (192 k-points, spin-polarised, light settings) on 4 vCPUs (Intel Xeon), summing to 2.9 min.", "Our DFT code, r²SCAN+rVV10 single point, 10 runs (spin-polarised, light settings): from 6 s (18 atoms, 72 k-points) to 35 s (36 atoms, 48 k-points) on 16 vCPUs (Intel Xeon), summing to 2.4 min.", "Our DFT code, r²SCAN+rVV10 relaxation, 7 runs (spin-polarised): from 10 s (9 atoms, 600 k-points, 2 steps) to 74 s (18 atoms, 72 k-points, 13 steps) on 16 vCPUs, summing to 4.9 min.", "Our DFT code, r²SCAN+rVV10 single point with band energies, 3 runs (18 atoms, 378 k-points, spin-polarised): from 50 s (bands at 67 k-points) to 74 s (bands at 217 k-points) on 16 vCPUs (Intel Xeon), summing to 3.0 min.", "Our DFT code, r²SCAN+rVV10 single point with density of states (18 atoms, 90 k-points, 720-point k-mesh for the density of states, spin-polarised): 44 s on 16 vCPUs (Intel Xeon).", "Our DFT code, r²SCAN+rVV10+SOC single point with density of states (18 atoms, 90 k-points, 720-point k-mesh for the density of states): 8.2 min on 16 vCPUs (Intel Xeon).", "Our DFT code, r²SCAN+rVV10+SOC single point with band energies (18 atoms, 90 k-points, bands at 11 k-points): 43 s on 16 vCPUs (AMD EPYC).", "Together these used 5.5 vCPU-hours."]}}